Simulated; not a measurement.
{"formula": "Mn13Si3", "space_group": "P4mm", "property": "surface energy and work function", "of": {"face": "(0 0 1)", "terminations": ["4 Mn, with Mn2Si at 1.78 Å beneath it as cut", "Mn, with 2 Si at 0.10 Å, Mn at 0.22 Å, 4 Mn at 1.86 Å and Mn at 3.59 Å beneath it as cut"]}, "method": {"name": "r²SCAN on a slab", "program": "dft", "known_error": "In our r²SCAN tests on four faces of Fe and Ni, work functions were 0.25 to 1.0 eV too low, and Fe's mean surface energy matched measurement; other magnets' are untested."}, "notes": ["The slab was started in the crystal's magnetic order, and no other was tried at the face.", "The surface stress is rough: in our test on one face of a metal, it went from 0.8 to 1.9 N/m with the mesh and the thickness.", "The moments are sizes, for each element's outermost atoms, however deep those lie. Each is within a sphere whose radius is about 0.4 of its atom's shortest bond, so a change in that bond at the face changes the value by that alone.", "The cut breaks 28.4 Mn–Mn (2.52 to 2.64 Å) and 28.4 Mn–Si (2.57 Å) bonds per nm², for the two new faces together.", "The slab's two sides differ, so its energy and stress are their means, and any pair of numbers is in the order of the terminations.", "The slab is bare and stoichiometric. A learned potential (PET-OMat) chose its cut and starting positions, from which r²SCAN relaxed it, with its middle held. A reconstruction may have been missed, and no other thickness was tried.", "The remaining notes are on the crystal's structure and ground state.", "r²SCAN can give a metal moments that are too large, or that the real one lacks, and can choose the wrong order.", "r²SCAN's large moments on Mn made several metals' volumes over 5% too large in our tests."], "caution": "The crystal's structure or ground state is in some doubt; see the notes after the results.", "values": {"mean_surface_energy_J_per_m2": 1.85, "work_function_eV": [4.1, 3.96], "mean_tensile_surface_stress_averaged_over_directions_N_per_m": 0.6, "outer_atoms_move_out_from_slab_middle_A": [{"Mn": 0.05}, {"Mn": 0.2}], "moment_within_spheres_of_topmost_atoms_μB": [{"Mn": 3.89}, {"Mn": 4.04}], "their_moment_within_spheres_in_the_crystal_μB": [{"Mn": 2.63}, {"Mn": 3.15}]}, "structure": {"cell": {"a": 5.304, "c": 7.131}, "sites": [["Mn", "1a", 0, 0, 0], ["Mn", "1a", 0, 0, 0.4734], ["Mn", "1b", 0.5, 0.5, 0.5038], ["Mn", "2c", 0.5, 0, 0.9878], ["Mn", "4d", 0.2473, 0.2473, 0.7359], ["Mn", "4d", 0.2571, 0.2571, 0.2426], ["Si", "1b", 0.5, 0.5, 0.9826], ["Si", "2c", 0.5, 0, 0.4899]], "relaxed_in": "r²SCAN", "starting_structure": "a calculated one, made by putting other elements into a structure from the Materials Project or the Crystallography Open Database and relaxing it with the learned potential PET-OMat", "slab": {"atoms": 32, "thickness_A": 14.3, "surface_cell": {"a": 5.3, "b": 5.3, "gamma": 90.0}}}, "ground_state": {"method": "r²SCAN", "program": "dft", "energy_above_hull_meV_per_atom": 60, "magnetic_order": "antiferromagnetic", "kind_of_order_is_decided_in_this_method": false}, "notes_on_the_results": {"notes": ["Another cut of this face gives 1.87 J/m², as the mean of its two sides.", "The remaining notes are on the crystal's structure and ground state.", "The crystal's relaxation began in space group Pm-3m with 16 atoms in the primitive cell, and didn't keep that symmetry.", "The magnetic order is undecided, since the lowest states are too close to rank with confidence."]}, "run_times": {"this_property": ["The learned potential PET-OMat, first guess at the structure, which DFT may not use (32 atoms): 8 s on 4 vCPUs (Intel Xeon).", "The learned potential PET-OMat, screening and relaxations of candidate slabs, 3 runs (at most 96 atoms): from 61 s (1 face) to 79 s (5 faces) on 16 vCPUs, summing to 3.4 min.", "r²SCAN relaxation in a fixed cell, 5 runs (spin-polarised, cell with vacuum): from 70 s (32 atoms, 49 k-points, 5 steps) to 5.1 min (96 atoms, 21 k-points, 7 steps) on 16 vCPUs, summing to 15 min.", "r²SCAN relaxation in a fixed cell (32 atoms, 49 k-points, spin-polarised, cell with vacuum, 9 steps): 5.2 min on 4 vCPUs (Intel Xeon 6975P-C).", "r²SCAN single point, 9 runs (spin-polarised): from 89 s (32 atoms, 121 k-points, cell with vacuum) to 9.7 min (96 atoms, 44 k-points, cell with vacuum) on 16 vCPUs, summing to 37 min.", "Together these used 15 vCPU-hours.", "These runs were for 6 cuts of its faces together."]}}